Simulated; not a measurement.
{"formula": "CsLiMnTe2", "space_group": "I-4m2", "property": "refractive index and optical absorption", "method": {"name": "r²SCAN+rVV10 by independent particles, moved to HSE06's gap, without excitons, local fields, phonons or spin–orbit coupling", "program": "dft", "known_error": "We have no test on magnets, and in our tests on 54 other crystals with direct gaps over 1.2 eV, it missed the refractive index measured below the gap by 3% on average."}, "notes": ["In a magnet one shift for all transitions is crude, and those within an ion's own shell, which colour many such crystals, are missing. If p, d or f levels of Te form a band edge, spin–orbit coupling mixes them, which can brighten a weak or forbidden transition, though not one that parity forbids, and can shrink the spread between polarisations.", "The onsets share the error of HSE06's gap. In our tests on eight chalcogenides of divalent manganese, HSE06 missed the measured gap by 0.3 eV on average, and was about 1 eV too narrow in the one oxide.", "The remaining notes are on the crystal's structure and ground state.", "Without a U, the gap in r²SCAN+rVV10 of a compound with moments on an open d shell can be several times too narrow.", "r²SCAN+rVV10 can choose the wrong magnetic order, or give one to a crystal that really has none."], "caution": "Some of these results are doubtful; see the notes after them.", "values": {"refractive_index_at_long_wavelengths": 2.27, "electronic_permittivity": 5.15, "refractive_index_at_589_nm": 2.42, "refractive_index_at_589_nm_by_polarisation": {"across c": 2.46, "along c": 2.34}, "birefringence_at_long_wavelengths": 0.08, "birefringence_at_589_nm": 0.121, "abbe_number": 10, "onset_of_direct_absorption_at_1_per_μm_eV": 3.17, "onset_above_band_gap_eV": 0.4, "onset_of_direct_absorption_at_10_per_μm_eV": 3.44, "direct_absorption_at_589_nm_per_μm": 0, "efficiency_of_an_ideal_solar_cell_0.5_μm_thick_by_direct_absorption_percent": 2.7}, "structure": {"cell": {"a": 4.539, "c": 15.416}, "sites": [["Cs", "2a", 0, 0, 0], ["Li", "2c", 0, 0.5, 0.25], ["Mn", "2d", 0, 0.5, 0.75], ["Te", "4e", 0, 0, 0.3514]], "relaxed_in": "r²SCAN+rVV10", "starting_structure": "a calculated one, made by putting other elements into a structure from the Materials Project or the Crystallography Open Database and relaxing it with the learned potential PET-OMat"}, "ground_state": {"method": "r²SCAN+rVV10", "program": "dft", "energy_above_hull_meV_per_atom": 0, "magnetic_order": "antiferromagnetic"}, "notes_on_the_results": {"notes": ["Every transition is moved up by 0.77 eV, which makes the least direct gap 3.11 eV, as in HSE06. The band gap in HSE06 is 2.77 eV, and without phonons nothing is absorbed between the two.", "The transition across r²SCAN+rVV10's least direct gap is weak: its Kane energy 2|p|²/m is 0.02 eV, as a mean over polarisations (0.00 across c and 0.07 along c). The first transition at that point whose mean Kane energy is 1 eV or more lies 1.09 eV higher.", "Some polarisation reaches 1 per μm at 3.12 eV, and at 3.37 eV all of them do, a spread of 0.25 eV. By axis, it is first reached at 3.15 eV across c and 3.37 eV along c.", "Up to 10 eV, the mean ε₂, smoothed by 0.1 eV, has peaks of 5.9 at 3.8 eV, 5.4 at 5.1 eV and 8.4 at 6.4 eV.", "Sunlight (AM1.5G) offers 3.4 mA/cm² above the band gap of 2.77 eV, of which a film 500 nm thick on a mirror, with no reflection at its front, absorbs 1.2 by direct transitions. With only the radiative loss of a perfect absorber with that gap, a film's efficiency would be 2.7%. With so indirect a gap a real film also absorbs with a phonon's help, as silicon does, and could be far more efficient.", "The order of its spins splits polarisations that the given structure makes alike, so the spread of the onsets is unsure, and the birefringence may owe something to that order."]}, "run_times": {"this_property": ["HSE06 single point with band energies (10 atoms, 24 k-points, bands at 4 k-points, spin-polarised): 62 s on 16 vCPUs (Intel Xeon).", "r²SCAN+rVV10 single point with independent-particle optics (10 atoms, 120 k-points, 60-point k-mesh for the optics, 125 bands, k·p interpolation between the k-points, spin-polarised): 60 s on 16 vCPUs (Intel Xeon).", "r²SCAN+rVV10 single point with independent-particle optics (10 atoms, 120 k-points, 1 k-point for the optics, 30 empty bands, spin-polarised): 44 s on 16 vCPUs (Intel Xeon).", "Together these used 44 vCPU-minutes."]}}